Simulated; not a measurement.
{"formula": "ZnInGaO4", "crystal": "ordered InGaZnO4", "space_group": "R3m", "property": "how much a point defect lowers the lattice thermal conductivity", "of": {"defect": "Nb on Ga's site", "site": "3a (0, 0, 0.4313)", "charge": 2, "unpaired_electrons": 0, "guest's_distance_from_that_site_in_r²SCAN_Å": 0.0, "masses_amu": {"Nb": 92.9, "Ga": 69.7}, "1e20_per_cm3_as_percent_of_the_atoms": 0.12}, "series": ["Defects on Ga's site in ordered InGaZnO4, at a charge of +2, as scatterers of heat", "Nb on Ga's site in ordered InGaZnO4, at each charge, as a scatterer of heat", "Nb on Ga's site in different crystals, at a charge of +2, as a scatterer of heat"], "method": {"programs": "VASP 6.6.1 for the forces, phono3py 4.13 for three-phonon scattering and the Boltzmann equation, FourPhonon 1.3 for four-phonon scattering, and our own scripts for the sum over the three lowest branches, isotope scattering (by Tamura's formula), relaxations, force constants and T-matrix", "steps": ["The defect's spin and starting structure were taken from a separate search of ours in VASP, among several structures. By that search's energies in r²SCAN, set against HSE06's band edges, this is its stable charge for Fermi levels from 0 to 2.81 eV above the valence-band top, in a gap of 3.03 eV.", "It was relaxed in r²SCAN in supercells of 63 and 175 sites, and from r²SCAN's structure in HSE06 and in PBEsol in 63, each at that method's own lattice constants, in a uniform background charge. Its distances and stretching constants are given for the large supercell in r²SCAN, and for the small one in the other two.", "In each of those, force constants were calculated for the guest and its first neighbours, and for any far-moved or spin-bearing atoms and their neighbours, by moves of ±0.02 Å, with symmetry used for equivalent atoms. In r²SCAN's small supercell that was done for the nearest 15 atoms, out to about the second neighbours, and every method takes the outer ones' part from there. HSE06 and PBEsol take the change from the small supercell to the large one from r²SCAN. Further out, to about 9 Å, the change in the force constants comes from the defect's strain and the pure crystal's third-order constants.", "Each phonon's rate of scattering is the T-matrix's, which holds to all orders for one defect in an endless crystal (after Mingo and others, 2010). It's averaged over the defect's orientations, multiplied by the concentration, and added to the phonon's other rates. A rate that is given for a frequency is a weighted mean over the phonons within about 12% of it, each scaled to it as the fourth power (or within about 20% and as the square, for the pure crystal's). So near a sharp resonance it can be far from the rate at that very frequency. Mass and bonds interfere, so their separate parts don't add up to the whole. A resonance here is a frequency at which one scattering channel's phase shift rises through an odd multiple of π/2, where that channel scatters as strongly as it can. It may be sharp or very broad, and is counted only if the shift goes on by at least 0.1π before it falls back. The shifts are found with the crystal's spectrum smoothed over about 0.2% of its highest frequency, so a resonance that needs a sharper feature of that spectrum, such as a flat band's edge, isn't counted. In 200 tests on coarser grids of frequencies and wavevectors, 96% gave the same result within 3%. In the others the lowest resonance moved by up to 60%, or was found on only one grid.", "The pure crystal was relaxed in each method, at 0 K and with no thermal expansion. HSE06's was relaxed in r²SCAN with the hybrid's change in the forces and stress added, as found in a supercell of 63 atoms.", "Its harmonic force constants come from moving each atom by ±0.02 Å, in r²SCAN in a supercell of 224 atoms. HSE06's and PBEsol's are those, plus the method's own difference from r²SCAN in 63 atoms. Each supercell has one k-point, away from Γ, and a cutoff of 420 eV. The dipoles' long-range part has VASP's Born charges in PBEsol, and the electronic permittivity in r²SCAN from our DFT code. It's multiplied by 1.07 in HSE06 and 0.89 in PBEsol, as fitted to their distant force constants.", "Its third- and fourth-order constants were fitted to the forces in small, randomly shaken supercells, in r²SCAN and in PBEsol. HSE06 has no fit of its own. It takes r²SCAN's, with the third order multiplied by 0.97, the ratio of the two methods' cubic forces in one shaken supercell.", "The conductivity is the lattice's alone, with three-phonon, four-phonon and natural isotope scattering, and is a mean over directions unless one is named. Relaxation times were summed over a mesh of 4,761 wavevectors, except in the three lowest branches, which our own script summed over 6,000 distinct ones that crowd towards Γ. There the three- and four-phonon rates are interpolated, with the three-phonon ones near Γ calculated on meshes two and four times as fine. For longer waves than were calculated, both are taken to fall as the square of the frequency. What the full solution of the Boltzmann equation adds to the relaxation times' result was taken from a mesh of 729 wavevectors, and the tunnelling between branches was added."], "known_error": "This method missed our pass mark against measurements at 300 K. For 11 impurities that give few free carriers, r²SCAN's added thermal resistivity is typically off by a factor of 1.6, either way, where the mark was 1.5. The worst three are off by 2.5 to 3, and the conductivity itself typically by 22%. Of 21 pairs of their samples that differ clearly, 15 are in the right order. A twelfth impurity gave no result. No oxide is in that check. It's much worse for dopants that give free carriers. For five in Si, 3C-SiC and GaN, the measured added resistivity is typically four times r²SCAN's, and can be far more, probably because the carriers' own scattering is left out. So these values aren't those of a crystal with that many free carriers. The change in the force constants is cut off beyond the nearest atoms, in every method alike. Against r²SCAN's own forces for a frozen sound wave, on ten dopants, that put the bonds' part of the scattering off by about 10% in the middle of the acoustic band, and by a typical factor of 1.5 (2.7 at worst) at the lowest frequencies tested, either way. Against published calculations of 12 defects, r²SCAN's added resistivity is within 40% for nine. For three shallow dopants it's about two to four times smaller than theirs, which we haven't explained."}, "results": {"r²SCAN": {"mean_conductivity_at_300_K_without_free_carriers_W_per_m_K": {"pure": 24.6, "1e17 per cm³": 24.6, "1e18 per cm³": 24.6, "1e19 per cm³": 24.3, "1e20 per cm³": 22.0, "1e21 per cm³": 14.8}, "defects_per_cm3_that_lower_it_by": {"a tenth": 9.4e+19, "half": "over 1e21"}, "with_1e20_defects_per_cm3": {"fall_at_300_K_percent": 11, "added_thermal_resistivity_at_300_K_m_K_per_kW": 4.8, "conductivity_at_300_K_with_part_of_the_scattering_W_per_m_K": {"the change of mass alone": 24.4, "the change of the bonds alone": 22.3}, "other_conductivities_W_per_m_K": {"across c, at 300 K": {"pure": 27.8, "with_defects": 24.5}, "along c, at 300 K": {"pure": 18.2, "with_defects": 17.1}, "at 200 K": {"pure": 43.5, "with_defects": 36.6}, "at 400 K": {"pure": 17.2, "with_defects": 15.9}, "at 600 K": {"pure": 10.6, "with_defects": 10.1}, "with boundaries that limit free paths to 20 nm, at 300 K": {"pure": 5.76, "with_defects": 5.12}, "with boundaries that limit free paths to 100 nm, at 300 K": {"pure": 10.4, "with_defects": 8.96}, "with boundaries that limit free paths to 1000 nm, at 300 K": {"pure": 17.0, "with_defects": 14.7}}, "below_which_half_of_the_heat_is_carried_by_relaxation_times_at_300_K": {"frequency_THz": {"pure": 1.7}, "free_path_nm": {"pure": 180}}, "mean_scattering_rates_of_phonons_at_300_K_per_ns": {"0.5 THz": {"by_the_defects": 0.011, "by_their_mass_alone": 0.00066, "by_their_bonds_alone": 0.01, "in_the_pure_crystal": 1.8}, "1 THz": {"by_the_defects": 0.18, "by_their_mass_alone": 0.011, "by_their_bonds_alone": 0.15, "in_the_pure_crystal": 8.0}, "1.5 THz": {"by_the_defects": 1.0, "by_their_mass_alone": 0.066, "by_their_bonds_alone": 0.81, "in_the_pure_crystal": 21}, "2 THz": {"by_the_defects": 3.8, "by_their_mass_alone": 0.18, "by_their_bonds_alone": 2.8, "in_the_pure_crystal": 37}, "3 THz": {"by_the_defects": 48, "by_their_mass_alone": 0.37, "by_their_bonds_alone": 47, "in_the_pure_crystal": 130}, "4 THz": {"by_the_defects": 58, "by_their_mass_alone": 3.6, "by_their_bonds_alone": 56, "in_the_pure_crystal": 170}}}, "lowest_resonance": {"frequency_THz": 3.0}, "the_guest's_neighbours": [{"to": "3 O", "distance_Å": 1.89, "stretching_constant_eV_per_Å2": 18.2}, {"to": "2 O", "distance_Å": 1.98, "stretching_constant_eV_per_Å2": 8.4}], "Ga's_neighbours_in_the_pure_crystal": [{"to": "3 O", "distance_Å": 1.92, "stretching_constant_eV_per_Å2": 7.7}, {"to": "1 O", "distance_Å": 1.95, "stretching_constant_eV_per_Å2": 5.6}, {"to": "1 O", "distance_Å": 1.97, "stretching_constant_eV_per_Å2": 5.3}], "principal_stiffnesses_against_moving_that_atom_alone_eV_per_Å2": {"Nb": [28.8, 41.3, 41.3], "Ga in the pure crystal": [17.6, 20.7, 20.7]}}, "HSE06": {"mean_conductivity_at_300_K_without_free_carriers_W_per_m_K": {"pure": 25.5, "1e17 per cm³": 25.5, "1e18 per cm³": 25.5, "1e19 per cm³": 25.2, "1e20 per cm³": 22.9, "1e21 per cm³": 15.3}, "defects_per_cm3_that_lower_it_by": {"a tenth": 9.7e+19, "half": "over 1e21"}, "with_1e20_defects_per_cm3": {"fall_at_300_K_percent": 10, "added_thermal_resistivity_at_300_K_m_K_per_kW": 4.5, "conductivity_at_300_K_with_part_of_the_scattering_W_per_m_K": {"the change of mass alone": 25.3, "the change of the bonds alone": 23.2}, "other_conductivities_W_per_m_K": {"across c, at 300 K": {"pure": 28.7, "with_defects": 25.4}, "along c, at 300 K": {"pure": 19.1, "with_defects": 17.9}, "at 200 K": {"pure": 44.8, "with_defects": 37.8}, "at 400 K": {"pure": 17.8, "with_defects": 16.4}, "at 600 K": {"pure": 11.0, "with_defects": 10.5}, "with boundaries that limit free paths to 20 nm, at 300 K": {"pure": 5.88, "with_defects": 5.23}, "with boundaries that limit free paths to 100 nm, at 300 K": {"pure": 10.7, "with_defects": 9.24}, "with boundaries that limit free paths to 1000 nm, at 300 K": {"pure": 17.4, "with_defects": 15.1}}, "below_which_half_of_the_heat_is_carried_by_relaxation_times_at_300_K": {"frequency_THz": {"pure": 1.7}, "free_path_nm": {"pure": 180}}, "mean_scattering_rates_of_phonons_at_300_K_per_ns": {"0.5 THz": {"by_the_defects": 0.011, "by_their_mass_alone": 0.00062, "by_their_bonds_alone": 0.011, "in_the_pure_crystal": 1.7}, "1 THz": {"by_the_defects": 0.18, "by_their_mass_alone": 0.01, "by_their_bonds_alone": 0.15, "in_the_pure_crystal": 8.2}, "1.5 THz": {"by_the_defects": 0.95, "by_their_mass_alone": 0.061, "by_their_bonds_alone": 0.76, "in_the_pure_crystal": 20}, "2 THz": {"by_the_defects": 3.2, "by_their_mass_alone": 0.17, "by_their_bonds_alone": 2.5, "in_the_pure_crystal": 35}, "3 THz": {"by_the_defects": 42, "by_their_mass_alone": 0.3, "by_their_bonds_alone": 40, "in_the_pure_crystal": 120}, "4 THz": {"by_the_defects": 56, "by_their_mass_alone": 3.8, "by_their_bonds_alone": 52, "in_the_pure_crystal": 170}}}, "lowest_resonance": {"frequency_THz": 3.1}, "the_guest's_neighbours": [{"to": "3 O", "distance_Å": 1.88, "stretching_constant_eV_per_Å2": 18.9}, {"to": "2 O", "distance_Å": 1.97, "stretching_constant_eV_per_Å2": 8.2}], "Ga's_neighbours_in_the_pure_crystal": [{"to": "3 O", "distance_Å": 1.91, "stretching_constant_eV_per_Å2": 7.0}, {"to": "2 O", "distance_Å": 1.96, "stretching_constant_eV_per_Å2": 4.8}], "principal_stiffnesses_against_moving_that_atom_alone_eV_per_Å2": {"Nb": [29.4, 43.3, 43.3], "Ga in the pure crystal": [17.0, 20.2, 20.2]}}, "PBEsol": {"mean_conductivity_at_300_K_without_free_carriers_W_per_m_K": {"pure": 23.3, "1e17 per cm³": 23.3, "1e18 per cm³": 23.3, "1e19 per cm³": 23.0, "1e20 per cm³": 21.0, "1e21 per cm³": 14.2}, "defects_per_cm3_that_lower_it_by": {"a tenth": 1e+20, "half": "over 1e21"}, "with_1e20_defects_per_cm3": {"fall_at_300_K_percent": 10, "added_thermal_resistivity_at_300_K_m_K_per_kW": 4.8, "conductivity_at_300_K_with_part_of_the_scattering_W_per_m_K": {"the change of mass alone": 23.1, "the change of the bonds alone": 21.2}, "other_conductivities_W_per_m_K": {"across c, at 300 K": {"pure": 26.2, "with_defects": 23.2}, "along c, at 300 K": {"pure": 17.5, "with_defects": 16.4}, "at 200 K": {"pure": 41.0, "with_defects": 34.8}, "at 400 K": {"pure": 16.3, "with_defects": 15.1}, "at 600 K": {"pure": 10.2, "with_defects": 9.7}, "with boundaries that limit free paths to 20 nm, at 300 K": {"pure": 5.48, "with_defects": 4.87}, "with boundaries that limit free paths to 100 nm, at 300 K": {"pure": 9.81, "with_defects": 8.51}, "with boundaries that limit free paths to 1000 nm, at 300 K": {"pure": 16.0, "with_defects": 14.0}}, "below_which_half_of_the_heat_is_carried_by_relaxation_times_at_300_K": {"frequency_THz": {"pure": 1.6}, "free_path_nm": {"pure": 190}}, "mean_scattering_rates_of_phonons_at_300_K_per_ns": {"0.5 THz": {"by_the_defects": 0.013, "by_their_mass_alone": 0.00072, "by_their_bonds_alone": 0.012, "in_the_pure_crystal": 1.9}, "1 THz": {"by_the_defects": 0.2, "by_their_mass_alone": 0.012, "by_their_bonds_alone": 0.17, "in_the_pure_crystal": 8.4}, "1.5 THz": {"by_the_defects": 1.1, "by_their_mass_alone": 0.071, "by_their_bonds_alone": 0.89, "in_the_pure_crystal": 22}, "2 THz": {"by_the_defects": 4.3, "by_their_mass_alone": 0.2, "by_their_bonds_alone": 3.2, "in_the_pure_crystal": 40}, "3 THz": {"by_their_mass_alone": 0.51, "in_the_pure_crystal": 120}, "4 THz": {"by_the_defects": 62, "by_their_mass_alone": 5.6, "by_their_bonds_alone": 62, "in_the_pure_crystal": 190}}}, "lowest_resonance": {"frequency_THz": 2.9}, "the_guest's_neighbours": [{"to": "3 O", "distance_Å": 1.88, "stretching_constant_eV_per_Å2": 18.4}, {"to": "2 O", "distance_Å": 1.98, "stretching_constant_eV_per_Å2": 8.0}], "Ga's_neighbours_in_the_pure_crystal": [{"to": "3 O", "distance_Å": 1.91, "stretching_constant_eV_per_Å2": 6.9}, {"to": "1 O", "distance_Å": 1.96, "stretching_constant_eV_per_Å2": 5.1}, {"to": "1 O", "distance_Å": 1.97, "stretching_constant_eV_per_Å2": 4.8}], "principal_stiffnesses_against_moving_that_atom_alone_eV_per_Å2": {"Nb": [27.3, 40.3, 40.4], "Ga in the pure crystal": [16.3, 19.0, 19.0]}}}, "structure": {"host": {"cell_in_Å": {"r²SCAN": {"a": 3.317, "c": 25.809}, "HSE06": {"a": 3.313, "c": 25.837}, "PBEsol": {"a": 3.317, "c": 25.791}}, "sites_in_r²SCAN": [["Zn", "3a", 0.0, 0.0, -0.0004], ["In", "3a", 0.0, 0.0, 0.2153], ["Ga", "3a", 0.0, 0.0, 0.4313], ["O", "3a", 0.0, 0.0, 0.0973], ["O", "3a", 0.0, 0.0, 0.3548], ["O", "3a", 0.0, 0.0, 0.507], ["O", "3a", 0.0, 0.0, 0.9232]], "starting_structure": "a calculated one from the Materials Project"}, "the_guest's_place_in_r²SCAN_as_fractions_of_the_cell": [0.0, 0.0, 0.431], "nearby_atoms_in_r²SCAN_in_Å_from_the_guest_with_x_along_a_and_y_in_the_plane_of_a_and_b": [["Nb", 0.0, 0.0, 0.0], ["O", -1.64, 0.95, 0.01], ["O", 0.0, -1.89, 0.01], ["O", 1.64, 0.95, 0.01], ["O", 0.0, 0.0, 1.98], ["O", 0.0, 0.0, -1.99], ["Zn", -1.73, 1.0, -2.62], ["Zn", 0.0, -1.99, -2.62], ["Zn", 1.73, 1.0, -2.62], ["Ga", 1.72, -2.93, 0.02], ["Ga", 1.67, 2.95, 0.02], ["Ga", -1.67, 2.95, 0.02], ["Ga", 3.39, -0.03, 0.02], ["Ga", -3.39, -0.03, 0.02], ["Ga", -1.72, -2.93, 0.02]]}, "notes": {"on all the methods": ["These values are for this defect alone, spread at random, with no clusters or precipitates. The higher concentrations may be far more than the crystal can dissolve.", "A charged defect comes with free carriers or with other defects that balance its charge, and their own scattering is left out, as is any heat that carriers conduct. For a shallow dopant, the free carriers can scatter more than the dopant does.", "The charge's pull on the ions is included only within the supercell. In 16 tests in r²SCAN, carrying it on to 11 Å by Coulomb's law typically raised the added resistivity by about 10% (from −4 to +21%), so it's probably a little low here, unless other charges screen that pull. The rates at the lowest frequencies typically rose by half, and at most nearly threefold, while some others fell. In 56 more tests it moved the lowest resonance by over 10% in about a tenth, and at most by a factor of two.", "In r²SCAN the defect has less symmetry in the small supercell than in the large one. So where HSE06 and PBEsol split neighbours or stiffnesses that are alike in r²SCAN, that's probably their small supercell's doing.", "Spin–orbit coupling is left out.", "In r²SCAN, the added resistivity at 1e20 per cm³ changes by 0.14% without the finest mesh of wavevectors, by relaxation times, and by 1.5% if the second neighbours' own force constants come from the strain alone.", "The real material's atoms are disordered, which scatters phonons strongly. This ordered model conducts much better, so a defect lowers its conductivity by a larger share.", "The pure crystal's own force constants and scattering rates were calculated once beforehand, in 1,491 core-hours, which the runs below leave out.", "VASP prints its BRMIX warning once in a charged cell's first, rough run, since that starts from neutral atoms' density. That one is harmless."]}, "run_times": ["r²SCAN relaxation in VASP (63 atoms): 714 s on 16 vCPUs (Intel Xeon).", "r²SCAN force constants in VASP, 2 runs (63 atoms): 2,954 to 4,785 s each on 16 vCPUs (AMD EPYC, Intel Xeon).", "the change in the force constants, and the supercell's stability, 4 runs: 2 to 3 s each on 4 vCPUs (AMD EPYC).", "r²SCAN relaxation in VASP, 2 runs (175 atoms): 978 to 1,936 s each on 32 vCPUs (AMD EPYC).", "r²SCAN force constants in VASP, 4 runs (175 atoms): 2,355 to 4,273 s each on 32 vCPUs (AMD EPYC, Intel Xeon).", "the T-matrix, and the Boltzmann equation in phono3py, 3 runs: 185 to 346 s each on 16 vCPUs (AMD EPYC, Intel Xeon).", "the scattering's phase shifts, for any resonances, 3 runs: 78 to 79 s each on 16 vCPUs (Intel Xeon).", "HSE06 relaxation in VASP (63 atoms): 932 s on 16 vCPUs (Intel Xeon).", "HSE06 force constants in VASP, 5 runs (63 atoms): 1,641 to 2,368 s each on 16 vCPUs (AMD EPYC, Intel Xeon).", "PBEsol relaxation in VASP (63 atoms): 162 s on 16 vCPUs (AMD EPYC).", "PBEsol force constants in VASP (63 atoms): 1,436 s on 16 vCPUs (Intel Xeon)."]}